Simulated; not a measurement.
{"series": "Permittivity and gap: perovskite AZrO₃ with 2 Er for Zr and 1 O vacancy in 8 formula units, in the lowest arrangement found, stress-free", "what_changes": "A", "about": "These values are gathered from the members' own records, and the series may have further members that aren't given here. A pair of members is compared in the methods that have both. The methods disagree on it if two put it in opposite orders, each by more than any stated margin, and it's otherwise too close to tell if one is within that margin. Signs are counted likewise. A percentage is null where the mean size is within the margin. Agreement between methods doesn't show that they're right.", "quantities": [{"quantity": "1000 over the mean static permittivity", "methods_and_checks": ["DFT in VASP at 0 K, in small ordered cells, from structures that the learned potential PET-MAD proposed. Each functional has its own relaxations. A ferroelectric cell's permittivity is that of one frozen domain. So a dopant or strain that makes it more polar can lower it here, and yet raise it at room temperature, by bringing the Curie point nearer. No such permittivity has a check against measurements. Of the checks against measurements that bear on such cells, r²SCAN+rVV10 passed 2 and missed 1, as the members' records say. It missed the check of changes with doping and alloying. A doped cell is one arrangement in one shape of cell, either of which can decide the sign of a change."], "members": [{"member": "Ba", "note": "As the cell repeats, its added Er atoms form endless rows of sites under 4 Å apart. By formal charges, its ions' shifts give a polarisation in µC/cm² of 1.8 in r²SCAN+rVV10, 2.2 in PBEsol and 2.4 in the LDA. Its own record lists a doubt.", "r²SCAN+rVV10": 25.2, "PBEsol": 22.8, "LDA": 26.4}, {"member": "Sr", "note": "As the cell repeats, its added Er atoms form endless rows of sites under 4 Å apart. By formal charges, its ions' shifts give a polarisation in µC/cm² of 3 in r²SCAN+rVV10, 3.2 in PBEsol and 3.3 in the LDA. Its own record lists a doubt.", "r²SCAN+rVV10": 33.0, "PBEsol": 30.3, "LDA": 33.7}], "agreement": {"margin": 0.5, "all methods": {"on_each_member's_sign": {"agree": 2, "disagree": 0}, "on_each_pair's_order": {"agree": 1, "disagree": 0}}, "PBEsol against r²SCAN+rVV10": {"on_each_member's_sign": {"agree": 2, "disagree": 0}, "on_each_pair's_order": {"agree": 1, "disagree": 0}, "mean_difference": -2.55, "mean_absolute_difference_as_percent_of_the_mean_size": 8.8, "mean_absolute_difference_in_changes_between_members_as_percent_of_their_mean_size": 3.8}, "LDA against r²SCAN+rVV10": {"on_each_member's_sign": {"agree": 2, "disagree": 0}, "on_each_pair's_order": {"agree": 1, "disagree": 0}, "mean_difference": 0.95, "mean_absolute_difference_as_percent_of_the_mean_size": 3.3, "mean_absolute_difference_in_changes_between_members_as_percent_of_their_mean_size": 6.4}}}, {"quantity": "the permittivity between fields of ±1 MV/cm along the most polarisable axis", "methods_and_checks": ["DFT in VASP at 0 K, in small ordered cells, from structures that the learned potential PET-MAD proposed. Each functional has its own relaxations. For such cells it has no check against measurements. A doped cell is one arrangement in one shape of cell, either of which can decide the sign of a change."], "members": [{"member": "Ba", "note": "As the cell repeats, its added Er atoms form endless rows of sites under 4 Å apart. Its own record lists a doubt.", "r²SCAN+rVV10": 43.0, "PBEsol": 50.2, "LDA": 42.9}, {"member": "Sr", "note": "As the cell repeats, its added Er atoms form endless rows of sites under 4 Å apart. Its own record lists a doubt.", "r²SCAN+rVV10": 35.4, "PBEsol": 40.2, "LDA": 35.6}], "agreement": {"margin": 1.3, "all methods": {"on_each_member's_sign": {"agree": 2, "disagree": 0}, "on_each_pair's_order": {"agree": 1, "disagree": 0}}, "PBEsol against r²SCAN+rVV10": {"on_each_member's_sign": {"agree": 2, "disagree": 0}, "on_each_pair's_order": {"agree": 1, "disagree": 0}, "mean_difference": 6.0, "mean_absolute_difference_as_percent_of_the_mean_size": 15.3, "mean_absolute_difference_in_changes_between_members_as_percent_of_their_mean_size": 31.6}, "LDA against r²SCAN+rVV10": {"on_each_member's_sign": {"agree": 2, "disagree": 0}, "on_each_pair's_order": {"agree": 1, "disagree": 0}, "mean_difference": 0.05, "mean_absolute_difference_as_percent_of_the_mean_size": 0.4, "mean_absolute_difference_in_changes_between_members_as_percent_of_their_mean_size": 3.9}}}, {"quantity": "the gap, in eV", "methods_and_checks": ["DFT in VASP at 0 K, in small ordered cells, from structures that the learned potential PET-MAD proposed. Each functional has its own relaxations, but for the hybrids and any G₀W₀, which are on the r²SCAN+rVV10 structures. Of the checks against measurements that bear on such cells, HSE06 passed 1 and missed none, as the members' records say. A doped cell is one arrangement in one shape of cell, either of which can decide the sign of a change."], "members": [{"member": "Ba", "note": "As the cell repeats, its added Er atoms form endless rows of sites under 4 Å apart. Its own record lists a doubt.", "r²SCAN+rVV10": 2.88, "PBEsol": 2.63, "LDA": 2.62, "HSE06": 4.02, "dielectric-dependent hybrid": 4.4}, {"member": "Sr", "note": "As the cell repeats, its added Er atoms form endless rows of sites under 4 Å apart. Its own record lists a doubt.", "r²SCAN+rVV10": 3.12, "PBEsol": 2.84, "LDA": 2.81, "HSE06": 4.28, "dielectric-dependent hybrid": 4.78}], "agreement": {"margin": 0.02, "all methods": {"on_each_member's_sign": {"agree": 2, "disagree": 0}, "on_each_pair's_order": {"agree": 1, "disagree": 0}}, "PBEsol against r²SCAN+rVV10": {"on_each_member's_sign": {"agree": 2, "disagree": 0}, "on_each_pair's_order": {"agree": 1, "disagree": 0}, "mean_difference": -0.265, "mean_absolute_difference_as_percent_of_the_mean_size": 8.8, "mean_absolute_difference_in_changes_between_members_as_percent_of_their_mean_size": 12.5}, "LDA against r²SCAN+rVV10": {"on_each_member's_sign": {"agree": 2, "disagree": 0}, "on_each_pair's_order": {"agree": 1, "disagree": 0}, "mean_difference": -0.285, "mean_absolute_difference_as_percent_of_the_mean_size": 9.5, "mean_absolute_difference_in_changes_between_members_as_percent_of_their_mean_size": 20.8}, "HSE06 against r²SCAN+rVV10": {"on_each_member's_sign": {"agree": 2, "disagree": 0}, "on_each_pair's_order": {"agree": 1, "disagree": 0}, "mean_difference": 1.15, "mean_absolute_difference_as_percent_of_the_mean_size": 38.3, "mean_absolute_difference_in_changes_between_members_as_percent_of_their_mean_size": 8.3}, "dielectric-dependent hybrid against r²SCAN+rVV10": {"on_each_member's_sign": {"agree": 2, "disagree": 0}, "on_each_pair's_order": {"agree": 1, "disagree": 0}, "mean_difference": 1.59, "mean_absolute_difference_as_percent_of_the_mean_size": 53.0, "mean_absolute_difference_in_changes_between_members_as_percent_of_their_mean_size": 58.3}}}]}